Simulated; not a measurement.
{"formula": "Ge2SiS4", "space_group": "P2_1/c", "property": "point defect", "of": {"defect": "N on S's site", "site": ["S", "4e", 0.1939, 0.6237, 0.7101]}, "method": {"name": "r²SCAN+rVV10 supercell at one k-point, searched from several starting structures in PBEsol, corrected for its size, and set against HSE06's band edges", "program": "VASP 6.6.1, with our DFT code for the band edges and the permittivity, and pydefect 0.10.1 for the correction", "known_error": "Twenty-four acceptors' levels were 0.26 eV from measured ones on average, and mostly too deep, and localised holes were up to 0.8 eV too deep; formation energies were 0.5 eV off for Schottky and Frenkel pairs, nearly all in halides, and a like calculation of neutral oxygen vacancies was 0.8 eV off."}, "notes": ["Charges from +1 to −1 were calculated, in a supercell of 56 atoms whose images lie 10.9 Å apart. There, at one mean-value k-point, away from Γ, VASP relaxed twelve defect structures with PBEsol, and then, with r²SCAN+rVV10, the best at each charge that the defect held. A relaxation stops, often at its first step in the second functional, once it is predicted to gain under 4 meV more in the first or 8 meV in the second, and that gain is counted. One that runs out of steps may have up to 50 meV left. The size correction (after Kumagai and Oba) uses a static permittivity of 11.1 to 12.5 by axis. Of three sites it is on the one that is lowest at a charge of −1, by 0.12 and 0.57 eV in PBEsol. Its other charges were started only there, and on another site its levels may differ. Of the four sites that S has, only three were calculated.", "The remaining notes are on the crystal's structure and ground state.", "The gap in r²SCAN+rVV10 is typically 20 to 30% too narrow, by our tests."], "caution": "Some of these results are doubtful; see the notes after them.", "values": {"host_band_gap_eV": 3.04, "stable_charges": [1, 0, -1], "transition_levels": [{"charges": "+1/0", "above_valence_band_eV": null, "below_conduction_band_eV": null}, {"charges": "0/-1", "above_valence_band_eV": 0.9, "below_conduction_band_eV": 2.14, "kind": "hole localised at the defect"}], "formation_energy_with_fermi_level_at_valence_band_top_eV": {"+1": 1.97, "0": 2.18, "-1": 3.09}, "formation_energy_with_fermi_level_in_mid_gap_eV": 1.56, "growth_for_these_energies": {"favours_the_defect": "most", "chemical_potentials_from_elements_at_0_K_eV": {"N": -1.55, "S": -0.6}, "in_equilibrium_with": ["the phases into which the crystal would decompose, in its place", "elemental Ge", "solid GeSiS₄ from Alexandria", "solid GeS₂ from the Materials Project", "solid Si₃N₄ from the Materials Project"]}, "unpaired_electrons": {"+1": 0, "0": 1, "-1": 0}}, "structure": {"cell": {"a": 8.015, "b": 8.38, "c": 10.923, "beta": 117.37}, "sites": [["Ge", "4e", 0.0347, 0.1679, 0.2803], ["Ge", "4e", 0.4754, 0.747, 0.9026], ["Si", "4e", 0.1997, 0.7179, 0.5298], ["S", "4e", 0.0659, 0.1902, 0.6043], ["S", "4e", 0.1939, 0.6237, 0.7101], ["S", "4e", 0.2487, 0.5411, 0.4064], ["S", "4e", 0.4319, 0.6296, 0.0857]], "relaxed_in": "r²SCAN+rVV10", "starting_structure": "a guess, made by putting other elements into another crystal's structure, and relaxing or resizing it with learned potentials"}, "ground_state": {"method": "r²SCAN+rVV10", "program": "our DFT code", "energy_above_hull_meV_per_atom": 56, "magnetic_order": "none"}, "notes_on_the_results": {"notes": ["Aligned by the mean electrostatic potential, HSE06's valence-band top lies 0.28 eV below r²SCAN+rVV10's, and its conduction-band bottom 0.27 eV above r²SCAN+rVV10's, whose gap is 2.49 eV with the supercell's settings. Unless it is said below, a deep level stays put while those edges move, so its depth changes by that edge's shift.", "The level (+1/0) isn't settled, since if the localised hole comes out too deep, it comes out too near the valence band. The crossing (+1/−1) doesn't depend on that, and lies 0.56 eV above the valence-band top. At the level (0/−1) the hole is localised on and around one Ge (one with 1 N and 2 S neighbours). Its energy is taken from the orbital that it empties, in the distorted cell with that orbital filled, since r²SCAN would spread it out, and moves with the valence-band top from r²SCAN to HSE06. In our tests holes that spread this far over their neighbours came out 0.2 to 0.3 eV too deep in a cell of the usual size.", "At a charge of −1, it has 1 Si at 1.75 Å and 3 Ge at 2.09 to 2.15 Å, where S had 1 Si at 2.14 Å and 2 Ge at 2.49 to 2.57 Å, and lies 0.3 Å off the site, and one Ge atom has moved 1.1 Å towards the defect's site. At a charge of +1, it has 1 Si at 1.71 Å and 2 Ge at 1.85 to 2.03 Å, where S had 1 Si at 2.14 Å and 2 Ge at 2.49 to 2.57 Å, and lies 1.1 Å off the site, and one Ge atom has moved 1.0 Å off its site. At a charge of 0 the defect has the localised hole. 38% of its orbital is on one Ge, with 38% in all on two S and 6% on one N nearby. The Ge's bond to N, of 2.14 Å, shortens by 0.16 Å, and its 2 bonds to S, of 2.48 to 2.53 Å, shorten by between 0.10 and 0.15 Å. The Ge moves 0.31 Å relative to those neighbours.", "These energies put the crystal 56 meV per atom above its competing phases of other formulas, so it is taken as level with them, which narrows the chemical potentials' range or fixes them.", "The following capture's numbers are only for information, and aren't settled, since the carrier is loosely trapped, and in GaN such a one's emission came out 0.8 eV too low. At a charge of 0 the defect can capture an electron from the conduction-band bottom, which frees 2.14 eV. The atoms then move, by 5.3 amu^½ Å in mass-weighted distance, and give 0.74 eV to phonons, so the emission peaks at 1.40 eV. Of that relaxation, 0.13 eV is the correction for the cell's size, mostly for the ions' polarisation beyond it. The motion and its forces are only those within the cell. By the forces that set off that motion, the phonons' mean energy is 38 meV, and so the Huang–Rhys factor is 19. That makes the band 0.40 eV wide at half its height in the cold, and 0.50 eV at 300 K. The two states' parabolas cross 0.66 eV up, which is the classical barrier to capture without light. Any error in HSE06's gap passes into these energies.", "These numbers aren't settled, and are only for information. Counted from the valence-band top, the runs put the level (+1/0) at 0.21 eV.", "N₂ is taken as no richer than at 1000 K and 1 bar, and all else is at 0 K. No growth is in equilibrium with so unstable a crystal. Its own atoms' chemical potentials are on average 0.06 eV higher than those that are used, and one element's may be many times that, which would shift the formation energies, but not the levels.", "Only the nearest neighbours are listed, so longer bonds may be left out. HSE06 often makes so wide a gap too narrow, by a few tenths of an eV or, in the widest, by over 2 eV, so levels may lie further from one edge or both than is given, and one just inside the true gap may be missed. The edges' error also passes into the formation energies of charged states, and of those with a shallow or localised carrier."]}, "run_times": {"this_property": ["Our DFT code, r²SCAN single point (28 atoms, 16 k-points): 12 s on 4 vCPUs (AMD EPYC).", "Our DFT code, r²SCAN single point (28 atoms, 60 k-points): 12 s on 16 vCPUs (AMD EPYC).", "Our DFT code, r²SCAN single point with band energies, 3 runs (28 atoms, 16 k-points): from 14 s (bands at 34 k-points) to 20 s (bands at 50 k-points) on 16 vCPUs (AMD EPYC), summing to 51 s.", "Our DFT code, HSE06 single point with band energies (28 atoms, 20 k-points, bands at 3 k-points): 3.9 min on 32 vCPUs (AMD EPYC).", "Our DFT code, r²SCAN single point with band energies (28 atoms, 30 k-points, bands at 4 k-points): 8 s on 16 vCPUs (AMD EPYC).", "Our DFT code, r²SCAN DFPT Γ-point phonons, permittivity and Born charges with their ground state (28 atoms, 24 k-points, further k-points of its own for the field's response): 1.9 min on 16 vCPUs (AMD EPYC).", "pydefect, finite-size charge corrections, 18 runs: 2 to 3 s each on 4 vCPUs (AMD EPYC), summing to 38 s.", "Its runs, timed or not, include those on the perfect crystal, and any on an element, but not those behind its hull of competing phases."]}}